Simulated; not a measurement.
{"formula": "KCuPaTe3", "space_group": "Cmcm", "property": "relaxed structure and formation energy", "method": {"name": "r²SCAN+rVV10", "program": "dft", "known_error": "On compounds of Pa to Cm in our tests, with or without rVV10, it missed over 50 measured formation enthalpies by 0.07 to 0.08 eV per atom and 147 volumes by 2.2% on average. Its competing phases and elements may have used any of our builds. Put on one zero, their energies agreed within 0.13 meV per atom in nine of ten, but about one magnetic run in fifty ended in another state."}, "notes": ["A learned potential took the relaxation's first steps, and DFT finished it. No distortion of lower symmetry was looked for, except any that an order of spins or orbitals brings, so the crystal may be unstable against one.", "The values with spin–orbit coupling rest on a further run, with no atom moved and the spins started along c. All the others leave it out. With Pa to Cm we haven't tested the coupling's effect on the formation energy against measurement, and it can differ much between functionals and between programs.", "The hull is built from a list of measured and predicted phases of these elements, in the same method. Most of those were relaxed by a learned potential and then loosely by DFT, which in a few left the potential's cell as it was.", "In our tests the cohesive energies of 22 transition metals missed by 0.4 eV per atom on average, and a compound carries its elements' errors in proportion.", "In our tests the cohesive energies of Th to Cm missed by up to 1 eV per atom.", "A label such as Te1 counts that element's sites, in the structure's order.", "The formation energy is relative to bcc K, fcc Cu, tetragonal Pa and trigonal Te.", "Our list of phases has no other structure of this formula, so none was compared.", "Few compounds of Pa have been made, so a missing competing phase is likelier than usual.", "A partly filled 5f shell has several states in r²SCAN, and a calculation can end in one that is up to 0.1 eV per atom above the lowest, with another gap and another ranking of the magnetic orders.", "The moments on protactinium are the spins alone, without the orbital moment, which opposes the spin and is usually as large or larger. The real moments on protactinium, and their order, may be quite different, or they may vanish.", "Protactinium has no stable isotope, so this crystal is radioactive.", "Its gap is called direct or indirect in the zone of the magnetic cell, which is twice as large as the crystal's primitive cell and folds its bands.", "With moments on an open 5f shell, the gap in r²SCAN+rVV10 was typically one to two thirds of HSE06's in our tests, both without spin–orbit coupling, which may narrow them.", "With spin–orbit coupling a gap in r²SCAN+rVV10 is usually too narrow, so it needn't be nearer the real one than the gap without.", "r²SCAN+rVV10 can choose the wrong magnetic order, or give one to a crystal that really has none."], "caution": "Some of these results are doubtful; see the notes after them.", "values": {"formation_energy_eV_per_atom": -0.968, "energy_above_hull_meV_per_atom": 0, "cohesive_energy_eV_per_atom": 4.21, "band_gap_eV": 0.73, "gap_is_direct": false, "least_direct_gap_eV": 0.75, "density_g_per_cm3": 6.22, "volume_Å3_per_atom": 31.89, "magnetic_order": "antiferromagnetic", "kind_of_order_is_decided_in_this_method": true, "net_moment_μB_per_formula_unit": 0.0, "formation_energy_with_spin_orbit_eV_per_atom": -0.961, "band_gap_with_spin_orbit_eV": 0.57, "dimensions_of_bonding": 3, "is_polar": false, "nearest_neighbours_Å": {"Cu–Te": 2.62, "Pa–Te": 3.06, "K–Te": 3.49}, "neighbours": {"K": "8 Te (2 at 3.49, 4 at 3.53 and 2 at 4.02 Å) and 2 Cu at 4.02 Å", "Cu": "4 Te (2 at 2.62 and 2 at 2.68 Å) [CuTe₄ tetrahedron]", "Pa": "6 Te (2 at 3.06 and 4 at 3.08 Å) [PaTe₆ octahedron]", "Te1": "2 Cu at 2.68 Å (109° apart), 2 Pa at 3.06 Å and 2 K at 3.49 Å", "Te2": "1 Cu at 2.62 Å, 2 Pa at 3.08 Å and 3 K (2 at 3.53 and 1 at 4.02 Å)"}, "shortest_distances_of_other_pairs_Å": {"Cu–Pa": 3.63}, "lowest_mixture_of_other_formulas": [{"formula": "K2Cu2PaTe4", "space_group": "C2/m", "share_of_atoms": 0.5, "formation_energy_eV_per_atom": -0.884, "structure_is_from": "Alexandria"}, {"formula": "KPa2Te5", "space_group": "I4/mcm", "share_of_atoms": 0.444, "formation_energy_eV_per_atom": -1.124, "structure_is_from": "Alexandria"}, {"formula": "Cu", "share_of_atoms": 0.056}], "energy_above_that_mixture_meV_per_atom": -27}, "structure": {"cell": {"a": 4.368, "b": 15.289, "c": 11.462}, "sites": [["K", "4c", 0, 0.2518, 0.25], ["Cu", "4c", 0, 0.5314, 0.25], ["Pa", "4a", 0, 0, 0], ["Te", "4c", 0, 0.9302, 0.25], ["Te", "8f", 0, 0.3664, 0.566]], "relaxed_in": "r²SCAN+rVV10", "before_relaxation": {"source": "a calculated one from the Alexandria database", "space_group": "Cmcm", "cell": {"a": 4.315, "b": 16.109, "c": 11.404}, "sites": [["K", "4c", 0, 0.25, 0.25], ["Cu", "4c", 0, 0.5275, 0.25], ["Pa", "4a", 0, 0, 0], ["Te", "4c", 0, 0.9292, 0.25], ["Te", "8f", 0, 0.3721, 0.5668]]}}, "notes_on_the_results": {"notes": ["Through its 4 Te, Cu shares edges with 4 Pa, and corners with 2 Cu (Cu–Te–Cu 109°). Through its 6 Te, Pa shares edges with 4 Cu and 2 Pa, and corners with 2 Pa (Pa–Te–Pa 139°). That count leaves out K.", "The relaxed crystal is itself among the listed phases, one from OQMD.", "Spin–orbit coupling changes the gap by at most a third, and on average narrows the direct gaps by under a third of the least one, so the bands are taken not to be inverted by it. Its band edges weren't searched for again with spin–orbit coupling, so its gap with that may be too wide."]}, "run_times": {"relaxation_and_ground_state": ["The learned potential PET-MAD, first guess at the structure, which DFT may not use (12 atoms): 8 s on 4 vCPUs (AMD EPYC).", "r²SCAN+rVV10 single point (12 atoms, 24 k-points, spin-polarised): 33 s on 4 vCPUs (Intel Xeon).", "r²SCAN+rVV10 single point, 15 runs: from 10 s (12 atoms, 144 k-points, spin-polarised, light settings) to 2.9 min (24 atoms, 90 k-points, spin-polarised, light settings) on 16 vCPUs, summing to 14 min.", "r²SCAN+rVV10 relaxation, 2 runs (spin-polarised): 39 s (12 atoms, 120 k-points, 6 steps) and 91 s (24 atoms, 36 k-points, 5 steps) on 16 vCPUs (Intel Xeon).", "r²SCAN+rVV10 single point with band energies, 3 runs (24 atoms, spin-polarised): from 47 s (20 k-points, bands at 16 k-points) to 3.4 min (60 k-points, bands at 87 k-points) on 16 vCPUs, summing to 7.4 min.", "r²SCAN+rVV10+SOC single point with band energies (24 atoms, 20 k-points, bands at 16 k-points): 2.6 min on 16 vCPUs (Intel Xeon).", "Together these used 7.0 vCPU-hours."]}}